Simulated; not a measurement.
{"formula": "AgPt2Se4", "space_group": "Fd-3m", "property": "plasma frequency and Fermi velocity", "method": {"name": "r²SCAN", "program": "The DFT code and BoltzTraP2 26.3.1", "known_error": "In our tests on 28 metals, its plasma frequencies missed the measured ones by 13% in the median and were mostly too high, most of all in the magnets Fe and FeSn, at 1.7 and 2.6 times the measured."}, "notes": ["BoltzTraP2 interpolated the bands from 35 irreducible k-points. The sums over the Fermi surface are at 300 K, without spin–orbit coupling. The plasma frequency is Drude's, unscreened. All electrons are taken to have one mean free path λ, which isn't calculated. Correlations that make electrons heavier are left out."], "values": {"plasma_frequency_eV": 2.83, "rms_fermi_velocity_1e5_m_per_s": 3.17, "resistivity_times_mean_free_path_1e-16_ohm_m2": 21.7}, "structure": {"origin_choice": 2, "cell": {"a": 10.771}, "sites": [["Ag", "8a", 0.125, 0.125, 0.125], ["Pt", "16d", 0.5, 0.5, 0.5], ["Se", "32e", 0.2651, 0.2651, 0.2651]], "relaxed_in": "r²SCAN", "starting_structure": "a calculated one from the Alexandria database"}, "ground_state": {"method": "r²SCAN", "program": "dft", "energy_above_hull_meV_per_atom": 61, "magnetic_order": "none"}, "notes_on_the_results": {"notes": ["On their own k-mesh, these sums have 0.68 states per eV and atom at the Fermi level."]}, "run_times": {"this_property": ["r²SCAN single point with band energies, 2 runs (14 atoms, 5×5×5 k-mesh): 17 s (bands at 16 k-points) and 26 s (bands at 35 k-points) on 4 vCPUs (Intel Xeon).", "r²SCAN single point with band energies (14 atoms, 5×5×5 k-mesh, bands at 320 k-points): 15 s on 16 vCPUs (AMD EPYC).", "BoltzTraP2, band interpolation and Boltzmann transport, 2 runs (14 atoms, 5 bands): 2 s (16 irreducible k-points) and 2 s (35 irreducible k-points) on 4 vCPUs (AMD EPYC).", "Together these used 7.1 vCPU-minutes."]}}